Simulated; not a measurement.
{"formula": "ZnIr2S4", "space_group": "Fd-3m", "property": "Seebeck coefficient against doping and temperature", "of": {"carriers": "holes"}, "method": {"name": "Boltzmann equation at a constant relaxation time, on r²SCAN's bands with spin–orbit coupling", "program": "The DFT code and BoltzTraP2 26.3.1", "known_error": "In our only tests with gaps over 1 eV in r²SCAN, on three oxides and TiCoSb, whose gaps reach 2.2 eV, it fell short of all 14 measured coefficients, typically by a third."}, "notes": ["BoltzTraP2 interpolated the bands from 77 k-points that symmetry leaves distinct, and misses further points near the edges by about 2 meV.", "Each mass is that of one parabolic band with as many holes and the same conductivity or Seebeck coefficient. Those are of the holes alone, and count the undoped crystal's own among them.", "While one sign of carrier conducts, the coefficient depends on how the relaxation time changes with energy, and not on its length. The second set of values has scattering in proportion to the density of states, which in doped crystals missed measurements by more, nearly always falling short, and sometimes had the wrong sign.", "Doping only moves the Fermi level in the static crystal's bands, which is crude at 10²¹ per cm³. Phonon drag and polarons are left out, and whether the crystal can be so doped or so heated isn't calculated.", "The remaining notes are on the crystal's structure and ground state.", "The gap in r²SCAN is typically 20 to 30% too narrow, by our tests."], "caution": "Some of these results are doubtful; see the notes after them.", "structure": {"origin_choice": 2, "cell": {"a": 9.996}, "sites": [["Zn", "8a", 0.125, 0.125, 0.125], ["Ir", "16d", 0.5, 0.5, 0.5], ["S", "32e", 0.2633, 0.2633, 0.2633]], "relaxed_in": "r²SCAN", "starting_structure": "a calculated one from the Open Quantum Materials Database"}, "values": {"net_doping_per_cm3": [1e+18, 1e+19, 1e+20, 1e+21], "seebeck_coefficient_microvolt_per_K": {"300 K": [737, 539, 342, 148], "600 K": [793, 595, 396, 196], "900 K": [606, 620, 424, 223]}, "seebeck_coefficient_with_scattering_by_density_of_states_microvolt_per_K": {"300 K": [719, 521, 327, 151], "600 K": [790, 592, 394, 195], "900 K": [348, 609, 417, 216]}, "conductivity_over_relaxation_time_1e18_per_ohm_m_s": {"300 K": [0.015, 0.15, 1.5, 16], "600 K": [0.016, 0.16, 1.6, 16], "900 K": [0.018, 0.15, 1.5, 15]}, "undoped_seebeck_coefficient_microvolt_per_K": {"900 K": -421}, "undoped_seebeck_coefficient_with_scattering_by_density_of_states_microvolt_per_K": {"900 K": -616}, "undoped_conductivity_over_relaxation_time_1e18_per_ohm_m_s": {"900 K": 0.013}, "undoped_carriers_of_each_sign_per_cm3": {"900 K": 2.2e+17}, "fermi_level_below_the_valence_band_top_eV": {"300 K": [-0.16, -0.1, -0.04, 0.04], "600 K": [-0.36, -0.24, -0.12, 0.01], "900 K": [-0.58, -0.4, -0.22, -0.02]}, "conductivity_mass_in_electron_masses": {"300 K": [1.8, 1.8, 1.8, 1.8], "600 K": [1.8, 1.8, 1.8, 1.8], "900 K": [1.8, 1.8, 1.8, 1.8]}, "seebeck_mass_in_electron_masses": {"300 K": [6.6, 6.6, 6.6, 6.0], "600 K": [5.1, 5.1, 5.1, 4.6], "900 K": [4.2, 4.2, 4.2, 3.9]}, "highest_power_factor_over_relaxation_time_1e10_W_per_m_K2_s": {"300 K": 35, "600 K": 61, "900 K": 77}, "doping_at_that_power_factor_per_cm3": {"300 K": 8e+20, "600 K": 1e+21, "900 K": 1e+21}, "seebeck_coefficient_at_that_power_factor_microvolt_per_K": {"300 K": 164, "600 K": 196, "900 K": 223}, "gap_of_these_bands_eV": 1.29}, "ground_state": {"method": "r²SCAN", "program": "dft", "energy_above_hull_meV_per_atom": 3, "magnetic_order": "none"}, "notes_on_the_results": {"notes": ["The undoped crystal's own electrons and holes change the coefficient by 10 μV/K or more up to 10¹⁸ per cm³ at 900 K, and the second set's often at heavier doping and lower temperature too. Those values hang on the gap, and on giving electrons and holes the same relaxation time. r²SCAN usually makes a gap too narrow. HSE06 gives these bands a gap of 2.13 eV.", "The bands have a gap of 1.29 eV, against a gap of 1.26 eV without spin–orbit coupling.", "Within 0.3 eV of their top, the valence bands have maxima at X (3 valleys, shared by 2 bands). Valleys with a barrier of under 15 meV between them count as one.", "The undoped values hang on the gap, and the coefficient above all on the assumption that electrons and holes have the same relaxation time. At 300 and 600 K the gap is too wide for the sums to give them.", "The highest power factor is sought among the dopings of 10¹⁷ to 10²¹ per cm³ that give the coefficient the carriers' own sign, and leave the Fermi level within 0.5 eV of the gap. At 600 and 900 K it is still rising at one of those limits."]}, "run_times": {"this_property": ["r²SCAN+SOC single point with band energies, 3 runs (14 atoms, 4×4×4 k-mesh): from 8 s (bands at 16 k-points) to 16 s (bands at 55 k-points) on 16 vCPUs (AMD EPYC), summing to 36 s.", "BoltzTraP2, band interpolation and Boltzmann transport (14 atoms, 12 bands, 77 irreducible k-points): 6 s on 4 vCPUs (AMD EPYC).", "BoltzTraP2, band interpolation and search for valleys (14 atoms, 12 bands, 77 irreducible k-points): 3 s on 4 vCPUs (AMD EPYC).", "Together these used 10 vCPU-minutes."]}}